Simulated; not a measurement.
{"formula": "Nb6RuPd", "space_group": "Pm-3", "property": "surface energy and work function", "of": {"face": "(1 1 0)", "termination": "half a plane of Nb, with 2 Nb at 0.91 Å and RuPd at 1.82 Å beneath it as cut"}, "method": {"name": "r²SCAN on a slab", "program": "dft", "known_error": "In our r²SCAN tests, work functions were 0.2 eV too low on average and up to 0.7 (37 faces of 16 crystals), and five elements' mean surface energies within 21% of measurement; compounds' are untested."}, "notes": ["The surface stress is rough: in our test on one face of a metal, it went from 0.8 to 1.9 N/m with the mesh and the thickness.", "The cut leaves half of one plane on each side, and a face that ends in a whole plane can have very different values.", "The cut breaks 37.2 Nb–Nb (2.55 to 3.16 Å), 10.6 Nb–Pd (2.89 Å) and 10.6 Nb–Ru (2.88 Å) bonds per nm², for the two new faces together.", "The slab is bare and stoichiometric. A learned potential (PET-OMat) chose its cut and starting positions, from which r²SCAN relaxed it. A reconstruction may have been missed, and no other thickness was tried."], "structure": {"cell": {"a": 5.159}, "sites": [["Nb", "6f", 0.2471, 0, 0.5], ["Ru", "1a", 0, 0, 0], ["Pd", "1b", 0.5, 0.5, 0.5]], "relaxed_in": "r²SCAN", "starting_structure": "a calculated one, made by putting other elements into a structure from the Materials Project or the Crystallography Open Database and relaxing it with the learned potential PET-OMat", "slab": {"atoms": 48, "thickness_A": 10.9, "surface_cell": {"a": 5.16, "b": 14.59, "gamma": 90.0}}}, "values": {"surface_energy_J_per_m2": 2.77, "work_function_eV": 3.91, "tensile_surface_stress_averaged_over_directions_N_per_m": 1.8, "outer_atoms_move_out_from_slab_middle_A": {"Nb": -0.28}}, "ground_state": {"method": "r²SCAN", "program": "dft", "energy_above_hull_meV_per_atom": 15, "magnetic_order": "none"}, "notes_on_the_results": {"notes": ["Another cut of this face gives 2.72 J/m², as the mean of its two sides."]}, "run_times": {"this_property": ["The learned potential PET-OMat, first guess at the structure, which DFT may not use (8 atoms): 10 s on 4 vCPUs (AMD EPYC).", "The learned potential PET-OMat, screening and relaxations of candidate slabs, 3 runs (at most 112 atoms): from 46 s (1 face) to 2.1 min (9 faces) on 16 vCPUs (AMD EPYC), summing to 3.7 min.", "r²SCAN relaxation in a fixed cell (24 atoms, 49 k-points, cell with vacuum, 6 steps): 2.0 min on 4 vCPUs (Intel Xeon 6975P-C).", "r²SCAN relaxation in a fixed cell, 4 runs (cell with vacuum): from 57 s (32 atoms, 25 k-points, 6 steps) to 2.0 min (48 atoms, 28 k-points, 7 steps) on 16 vCPUs, summing to 5.9 min.", "r²SCAN relaxation in a fixed cell (64 atoms, 15 k-points, cell with vacuum, 7 steps): 8 s on one H100 GPU.", "r²SCAN single point, 9 runs: from 42 s (8 atoms, 1,573 k-points) to 12 min (48 atoms, 66 k-points, cell with vacuum) on 4 vCPUs, summing to 31 min.", "r²SCAN single point, 3 runs (cell with vacuum): from 41 s (32 atoms, 64 k-points) to 3.2 min (64 atoms, 40 k-points) on 16 vCPUs, summing to 4.7 min.", "Together these used 6.0 vCPU-hours and 8 s of an H100.", "These runs were for 6 cuts of its faces together."]}}